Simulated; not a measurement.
{"title": "H₂O breaking the last Si–O back bond of (*O)Si(OH)₃, on α-quartz SiO₂(0001) with 9.7 geminal silanols per nm² (after 1 H₂O)", "sort": "cleavage of the last back bond", "process": "chemical etching, by neutral molecules or atoms in a vacuum, with no ions, light or solvent", "equation": "(*O)Si(OH)₃ + H₂O(g) → *OH + Si(OH)₄(g)", "notation": "A star marks an atom that is bound to the rest of the solid, a dot a dangling bond, and (g) one molecule or atom in the gas.", "surface": "α-quartz SiO₂(0001) with 9.7 geminal silanols per nm². The surface had already been through (*O)₂Si(OH)₂ + H₂O(g) → (*O)Si(OH)₃ + *OH. Each earlier step gave the lowest such product that a search found, whatever its barrier.", "molecules": ["H₂O, water"], "series": [{"series": "A molecule breaks one of a surface atom's bonds (the proton's relay: none; the surface: α-quartz SiO₂(0001) with 9.7 geminal silanols per nm²; the site: 1; the bond: to *O (a back bond); the atom's end groups: (OH)₃; the atom's bonds to the solid: 1; the earlier steps: 1 × H₂O)", "what_changes": "the etchant", "here": "H₂O"}, {"series": "A molecule breaks one of a surface atom's bonds (the etchant: H₂O; the surface: α-quartz SiO₂(0001) with 9.7 geminal silanols per nm²; the site: 1; the bond: to *O (a back bond); the atom's end groups: (OH)₃; the atom's bonds to the solid: 1; the earlier steps: 1 × H₂O)", "what_changes": "the proton's relay", "here": "none"}, {"series": "A molecule breaks one of a surface atom's bonds (the etchant: H₂O; the proton's relay: none; the atom's end groups: (OH)₃; the atom's bonds to the solid: 1; the earlier steps: 1 × H₂O; the kind of bond: one to the solid)", "what_changes": "the surface and its site", "here": "α-quartz SiO₂(0001) with 9.7 geminal silanols per nm²; site 1; (*O)Si(OH)₃; bond to *O (a back bond)"}, {"series": "A molecule breaks one of a surface atom's bonds (the etchant: H₂O; the proton's relay: none; the surface: α-quartz SiO₂(0001) with 9.7 geminal silanols per nm²; the site: 1; the atom's end groups at first: (OH)₂; the kind of bond: one to the solid; the earlier steps' gas: H₂O)", "what_changes": "the number of earlier steps on that atom", "here": "1, (*O)Si(OH)₃, bond to *O (a back bond)"}], "method": {"slab": "The slab was cut from the bulk crystal, with five planes of Si. Its lowest layers are held at the bulk's places, and their cut bonds are capped with OH. Its top was annealed with the learned potential PET-MAD-S 1.6, and r²SCAN+rVV10 then chose among several forms. For this record DFT relaxed all but the 56 held atoms of the slab's 150 (Si₃₅H₃₀O₈₅), in a periodic cell of 12.88 by 12.88 Å at 120° (1.44 nm²) that is 25 Å high. The cell's sides and the held atoms' places were set beforehand, with our DFT code, another plane-wave PAW code.", "dft": "Plane-wave PAW DFT in VASP 6.6.1, with a cutoff of 500 eV, the Γ point alone, Gaussian smearing of 0.01 eV and a dipole correction. Each gas is one molecule in a box, at the same cutoff. The PAW datasets are VASP's H_GW, O_GW_new and Si, whose projectors are applied in real space on slabs. Structures were converged on r²SCAN+rVV10's own forces, to 0.03 eV/Å unless a doubt says otherwise, by our optimiser, in which a learned potential only chooses the next point. Each energy is then a single point from a fresh start, with its total moment held at a whole number. Where a closed shell on a slab had orbitals that polarise easily, or a narrow gap, a start with opposed moments was tried too, and a triplet if that won, if the gap was narrow or, in r²SCAN+rVV10, if one atom had filled and empty levels close together. A molecule with a small gap was tried at other total moments. Other methods began from r²SCAN+rVV10's moments, and on a slab kept an open shell's total. The lowest state is given, and that search can miss a lower one. The values in HSE06-D3(BJ), rev-vdW-DF2 and RPBE are such single points on r²SCAN+rVV10's structures, and not those methods' own minima or saddles. RPBE has no dispersion term, so can put a state that dispersion binds, as it does a large adsorbed molecule, far too high. Short launches in RPBE start each run, seed its spins, and print the charges of r²SCAN+rVV10's orbitals, which they then hold still. Their energies and forces, of which VASP can warn, aren't used. HSE06's exact exchange is on VASP's coarser grid (PRECFOCK = Fast), which by an estimate puts about 1% of such cases off by 0.02 to 0.05 eV, or over 10% of a small value.", "search": "Paths were searched with the potential PET-MAD (PET-MAD-S 1.6, learned from r²SCAN without spin), with D3(BJ) added. From 1 choice of reacting atoms it relaxed 179 poses with the bonds half made, tried to climb from 28 of them to saddles, and drove the bonds from 16 other starts, and found 37 paths, repeats included. 9 of the lowest paths were then tried in DFT. The record gives one that runs downhill from the gas if there is one, and otherwise the lowest, preferring those without side reactions. Each saddle has a negative curvature in DFT, and was followed down on both sides. A lower path, or another reaction altogether, may exist. Any barrier between the gas and the path's start wasn't searched for in DFT. Beside those counts, a second search from 33 new starts, with another learned potential, offered DFT two further paths. The lowest product was also sought by a second search, from new starts.", "clusters": "A value “on a cluster” is the slab's in HSE06-D3(BJ), plus the named method's less HSE06-D3(BJ)'s on H8O5Si2, which is cut from each structure around the reacting atoms, with H on its 3 cut bonds. A gas is its own cluster. Those runs are PySCF's, all-electron and scalar-relativistic (X2C), with density fitting and no counterpoise correction. The functionals are in x2c-TZVPPall with added diffuse functions, and the VV10 and rVV10 terms are evaluated on densities that were converged without them. CCSD(T) is on restricted Hartree–Fock orbitals in x2c-TZVPPall, with a frozen core, and without the empty natural orbitals that MP2 and HSE06 hardly fill. MP2 adds those orbitals and the step to x2c-QZVPPall with diffuse functions, without extrapolating. Whatever the cluster leaves out, such as most of a molecule's binding by dispersion, stays the hybrid's. As a test of the cut, the change from r²SCAN+rVV10 to HSE06-D3(BJ) in the barrier differs by 0.02 eV between cluster and slab, or 1% of that value. In six steps of deposition, ωB97M-V's values on a cluster lay a mean 0.07 eV (6%) from its values on the whole slab in our DFT code, mostly binding more, and 0.19 eV (25%) for one adsorption.", "zero_point_terms": "They are harmonic, from the vibrations of 12 atoms at and around the reacting bonds, with all the others held. DFT's are from central differences of 0.03 Å, which soften the turning of an X–H, so that a free H₂'s or HF's reads up to about 200i cm⁻¹. "}, "known_errors": ["Where 17 saddles from the same search were set against experiments, mostly for small molecules on silicon and metals, r²SCAN+rVV10's energy from the gas was off by 0.38 eV on average (70% of their mean size), and too low in 16. Against seven measured activation energies of eliminations from silanes, halodisilanes and germanes in the gas, r²SCAN+rVV10 with zero-point terms was off by 0.18 eV on average (8%), and missed our mark on the changes between like reactions (0.28 eV off, or about 100% of their mean size). On those molecules ωB97M-V (7%) and CCSD(T) (5%) met our marks. The highest step of one atom's removal didn't predict the measured activation energies of eight whole etches of Si and SiO₂, and missed our mark. Three of those, all by halogens or their atoms, had a stage for which no path to a stable product was found, and the other five were off by 0.8 eV on average (about 80%). These checks, and any counts of repeated searches, are from calculations in our DFT code, another code. The quickest 26 of 28 steps that were searched afresh in both codes had the same sort of outcome, though in one a search found only a part of the path. Their r²SCAN+rVV10 barriers and other energies differed by a mean 0.018 eV (under 2%), and by at most 0.05 eV but for two reaction energies (0.13 and 0.28 eV), whose searches probably found different products. The other 2 weren't compared.", "In a random 44 steps with a whole barrier, a harder search from another seed moved that by a mean 0.04 eV (3%), and lowered no highest saddle by over 0.05 eV, but in two it found only a barrier 0.3 or 0.5 eV (5 or 48%) higher. Of eight with a partial or stray path, it lowered one by 1.05 eV (75% of those barriers' mean). Of 11 with no barrier, it gave a saddle in one. ", "Energies are electronic ones, extrapolated to no smearing, with no zero-point, thermal or entropy terms and no spin–orbit coupling. They hold for this slab and coverage, and the slab's size wasn't varied for this case.", "A surface that earlier steps prepared may not be in its lowest form. "], "doubts": ["Some of these results are doubtful; see the notes after them."], "reacting_bonds": {"mechanism_searched": "The reacting Si atom gains OH, and the O atom from which it parts gains H.", "site_and_mechanism": "directly", "bonds_to_form": ["Si85–O151", "O78–H152"], "bonds_to_break": ["O151–H152", "Si85–O78"]}, "outcome": "Two saddles were found on the path. The step's largest rise is from the adsorbed complex to the products apart.", "values": [{"quantity": "barrier", "definition": "The energy of saddle 2 less that of the adsorbed complex. It's the path's largest rise from a minimum to a later saddle. The path itself starts 0.63 eV above the latter, and no barrier between those two was calculated. Each method takes its own largest such value, among the sound states that it calculated, so in RPBE it's from the adsorbed complex to saddle 1.", "eV": {"r²SCAN+rVV10": 1.43, "CCSD(T) on a cluster": 1.58, "HSE06-D3(BJ)": 1.52, "rev-vdW-DF2": 1.35, "RPBE": 1.6, "ωB97M-V on a cluster": 1.48}, "agreement": "The slab's 3 methods with dispersion span 0.17 eV, or 12% of r²SCAN+rVV10's value.", "zero_point_term_to_add_eV": {"r²SCAN+rVV10": -0.04}}, {"quantity": "saddle's energy from the gas", "definition": "The energy of saddle 2 less that of the reactants apart. It's negative where the saddle lies below the gas's level. Each method takes its own largest such value, among the sound states that it calculated, so in RPBE it's from the reactants apart to saddle 1.", "eV": {"r²SCAN+rVV10": 0.75, "CCSD(T) on a cluster": 0.96, "HSE06-D3(BJ)": 0.87, "rev-vdW-DF2": 0.71, "RPBE": 1.32, "ωB97M-V on a cluster": 0.84}, "agreement": "The slab's 3 methods with dispersion agree on the sign, and span 0.16 eV, or 21% of r²SCAN+rVV10's value. RPBE, without dispersion, has the same sign as r²SCAN+rVV10.", "zero_point_term_to_add_eV": {"r²SCAN+rVV10": 0.07}}, {"quantity": "reverse barrier", "definition": "The energy of saddle 2 less that of the path's end. It's the largest such rise on the way back from the path's end. Each method takes its own largest such value, among the sound states that it calculated, so in RPBE it's from the path's end to saddle 1.", "eV": {"r²SCAN+rVV10": 1.1, "CCSD(T) on a cluster": 1.24, "HSE06-D3(BJ)": 1.17, "rev-vdW-DF2": 1.06, "RPBE": 1.58, "ωB97M-V on a cluster": 1.17}, "agreement": "The slab's 3 methods with dispersion span 0.11 eV, or 10% of r²SCAN+rVV10's value.", "zero_point_term_to_add_eV": {"r²SCAN+rVV10": 0.0}}, {"quantity": "largest rise", "definition": "Each method's own largest rise from one state to a later one, between the reactants and the products, among the states that it calculated. In r²SCAN+rVV10 it's from the adsorbed complex to the products apart. In r²SCAN+rVV10 its surface after the step lies 0.26 eV above the lowest product found, so a better way to the gas may need up to that much less.", "eV": {"r²SCAN+rVV10": 1.84, "CCSD(T) on a cluster": 1.76, "HSE06-D3(BJ)": 1.76, "rev-vdW-DF2": 1.68, "RPBE": 1.6, "ωB97M-V on a cluster": 1.75}, "agreement": "The slab's 3 methods with dispersion span 0.16 eV, or 9% of r²SCAN+rVV10's value.", "zero_point_term_to_add_eV": {"r²SCAN+rVV10": -0.1}}, {"quantity": "adsorption energy", "definition": "The energy of the adsorbed complex less that of the reactants apart. It's negative where the gas binds, before it reacts. Only places near the reacting sites were searched.", "eV": {"r²SCAN+rVV10": -0.68, "CCSD(T) on a cluster": -0.62, "HSE06-D3(BJ)": -0.65, "rev-vdW-DF2": -0.65, "RPBE": -0.29, "ωB97M-V on a cluster": -0.64}, "agreement": "The slab's 3 methods with dispersion agree on the sign, and span 0.03 eV, or 4% of r²SCAN+rVV10's value. RPBE, without dispersion, has the same sign as r²SCAN+rVV10.", "zero_point_term_to_add_eV": {"r²SCAN+rVV10": 0.11}}, {"quantity": "reaction energy", "definition": "The energy of the products apart less that of the reactants apart. It's negative where the step releases energy. The surface after was relaxed from this path's end, and may not be in its lowest form.", "eV": {"r²SCAN+rVV10": 1.16, "CCSD(T) on a cluster": 1.14, "HSE06-D3(BJ)": 1.11, "rev-vdW-DF2": 1.03, "RPBE": 0.12, "ωB97M-V on a cluster": 1.11}, "agreement": "The slab's 3 methods with dispersion agree on the sign, and span 0.13 eV, or 11% of r²SCAN+rVV10's value. RPBE, without dispersion, has the same sign as r²SCAN+rVV10.", "zero_point_term_to_add_eV": {"r²SCAN+rVV10": 0.01}}, {"quantity": "reaction energy to the lowest product found", "definition": "The same equation's energy, to the lowest product of a separate search over sites and conformers, which a learned potential proposed and DFT relaxed. No path to that product was calculated. This case's series take this value. Its route or site: directly. In it O78 is bonded to H152 and Si66; H152 is bonded to O78.", "eV": {"r²SCAN+rVV10": 0.9, "HSE06-D3(BJ)": 0.84, "rev-vdW-DF2": 0.77, "RPBE": -0.14}, "agreement": "The slab's 3 methods with dispersion agree on the sign, and span 0.13 eV, or 14% of r²SCAN+rVV10's value. RPBE, without dispersion, has the opposite sign to r²SCAN+rVV10."}, {"quantity": "reaction energy before anything leaves", "definition": "The energy of the path's end less that of the reactants apart.", "eV": {"r²SCAN+rVV10": -0.35, "CCSD(T) on a cluster": -0.28, "HSE06-D3(BJ)": -0.31, "rev-vdW-DF2": -0.35, "RPBE": -0.26, "ωB97M-V on a cluster": -0.33}, "agreement": "The slab's 3 methods with dispersion agree on the sign, and span 0.04 eV, or 11% of r²SCAN+rVV10's value. RPBE, without dispersion, has the same sign as r²SCAN+rVV10.", "zero_point_term_to_add_eV": {"r²SCAN+rVV10": 0.07}}, {"quantity": "desorption energy of what leaves", "definition": "The energy of the products apart less that of the path's end. It includes the surface's relaxation afterwards, and no barrier to it was searched for. In r²SCAN+rVV10 its surface after the step lies 0.26 eV above the lowest product found, so a better way to the gas may need up to that much less.", "eV": {"r²SCAN+rVV10": 1.51, "CCSD(T) on a cluster": 1.42, "HSE06-D3(BJ)": 1.42, "rev-vdW-DF2": 1.39, "RPBE": 0.38, "ωB97M-V on a cluster": 1.44}, "agreement": "The slab's 3 methods with dispersion agree on the sign, and span 0.12 eV, or 8% of r²SCAN+rVV10's value. RPBE, without dispersion, has the same sign as r²SCAN+rVV10.", "zero_point_term_to_add_eV": {"r²SCAN+rVV10": -0.05}}], "rate_constants": {"about": "log₁₀ of rates in s⁻¹ over one saddle at one site, by harmonic transition-state theory. Each takes its method's energies, and r²SCAN+rVV10's quantum vibrations of the atoms that the zero-point terms cover, with those under 50 cm⁻¹ raised to that. The spread is that of the methods with dispersion. It isn't the whole error, since tunnelling, other paths, anharmonic motion and the other atoms' entropy are left out. None is given where a barrier is too low for the theory, or from a molecule that the method binds by under 3kT. They haven't been checked against measurements, and aren't rates of growth or etching.", "tables": [{"of": "From the gas over saddle 2. It's for a free site and an ideal gas at 1 Torr, and holds while adsorbed molecules mostly desorb again. None is given where they would mostly fill the site. The products lie above this saddle, so the whole step can be far slower. In RPBE another of the path's rises is larger, so there the step can be slower than this.", "rates": [{"celsius": 25, "log10_per_second": {"r²SCAN+rVV10": -11.7, "CCSD(T) on a cluster": -15.3, "HSE06-D3(BJ)": -13.7, "rev-vdW-DF2": -11.0, "RPBE": -20.5, "ωB97M-V on a cluster": -13.2}, "spread_in_decades": 4.3}, {"celsius": 250, "log10_per_second": {"r²SCAN+rVV10": -6.2, "CCSD(T) on a cluster": -8.2, "HSE06-D3(BJ)": -7.3, "rev-vdW-DF2": -5.7, "RPBE": -11.2, "ωB97M-V on a cluster": -7.0}, "spread_in_decades": 2.5}, {"celsius": 600, "log10_per_second": {"r²SCAN+rVV10": -3.1, "CCSD(T) on a cluster": -4.3, "HSE06-D3(BJ)": -3.8, "rev-vdW-DF2": -2.9, "RPBE": -6.1, "ωB97M-V on a cluster": -3.6}, "spread_in_decades": 1.4}]}, {"of": "From the adsorbed complex over saddle 2. The molecule can desorb instead, so this doesn't rank gases by how readily they react. The products lie above this saddle, so the whole step can be far slower. In RPBE another of the path's rises is larger, so there the step can be slower than this.", "rates": [{"celsius": 25, "log10_per_second": {"r²SCAN+rVV10": -11.2, "CCSD(T) on a cluster": -13.7, "HSE06-D3(BJ)": -12.6, "rev-vdW-DF2": -9.9, "RPBE": -13.3, "ωB97M-V on a cluster": -11.9}, "spread_in_decades": 3.8}, {"celsius": 250, "log10_per_second": {"r²SCAN+rVV10": -1.2, "CCSD(T) on a cluster": -2.6, "HSE06-D3(BJ)": -2.0, "rev-vdW-DF2": -0.4, "RPBE": -2.4, "ωB97M-V on a cluster": -1.6}, "spread_in_decades": 2.2}, {"celsius": 600, "log10_per_second": {"r²SCAN+rVV10": 4.1, "CCSD(T) on a cluster": 3.2, "HSE06-D3(BJ)": 3.6, "rev-vdW-DF2": 4.5, "RPBE": null, "ωB97M-V on a cluster": 3.8}, "spread_in_decades": 1.3}]}, {"of": "Backwards from the path's end over saddle 2. The molecule can desorb instead, so this doesn't rank gases by how readily they react. In RPBE another of the path's rises is larger, so there the step can be slower than this.", "rates": [{"celsius": 25, "log10_per_second": {"r²SCAN+rVV10": -7.3, "CCSD(T) on a cluster": -9.7, "HSE06-D3(BJ)": -8.5, "rev-vdW-DF2": -6.6, "RPBE": -14.6, "ωB97M-V on a cluster": -8.4}, "spread_in_decades": 3.1}, {"celsius": 250, "log10_per_second": {"r²SCAN+rVV10": 0.4, "CCSD(T) on a cluster": -0.9, "HSE06-D3(BJ)": -0.3, "rev-vdW-DF2": 0.8, "RPBE": -3.7, "ωB97M-V on a cluster": -0.2}, "spread_in_decades": 1.7}, {"celsius": 600, "log10_per_second": {"r²SCAN+rVV10": 4.4, "CCSD(T) on a cluster": 3.6, "HSE06-D3(BJ)": 4.0, "rev-vdW-DF2": 4.6, "RPBE": 1.9, "ωB97M-V on a cluster": 4.0}, "spread_in_decades": 1.0}]}]}, "states": {"about": "All of these are r²SCAN+rVV10's, unless a key names another method. An atom's number is its place in the cell, and a bonded neighbour is any atom within about 1.3 times the sum of the covalent radii, which at a saddle can be a mere contact. Energies count from the surface before the step, with any arriving gas far away. An imaginary wavenumber is from DFT's curvature along a direction that the optimiser's model gave, so its size is roughly a lower limit. Stiff vibrations are the harmonic ones above 1300 cm⁻¹, of the atoms around the reacting bonds alone. A slab's gap and edges are those of the whole thin slab at its k-points, surface states and underside included, so they aren't the material's own. Where a molecule has no bound empty level, its LUMO is a state of its box. The dipole is the whole cell's, and is positive where its positive end is on top. Bader's charges are from VASP's smooth valence density, in basins that critic2 found, and in tests lay up to 0.23 e from those of our DFT code (about 6% of Si's, and 10% of H's). ", "in_order": [{"state": "the surface before the step", "is": "a minimum", "lengths_Å": {"Si85–O78": 1.63}, "stiff_vibrations_per_cm": [3459, 3663, 3857], "bonded_neighbours_Å": {"O78": "Si66 1.63, Si85 1.63", "Si85": "O140 1.62, O120 1.63, O148 1.63, O78 1.63"}, "bader_charges_e": {"O78": -1.63, "Si85": 3.23}, "gap_eV": {"r²SCAN+rVV10": 6.31, "HSE06-D3(BJ)": 7.48}, "band_edges_from_the_vacuum_eV": {"r²SCAN+rVV10": {"highest_filled": -7.95, "lowest_empty": -1.64}, "HSE06-D3(BJ)": {"highest_filled": -8.87, "lowest_empty": -1.39}}, "dipole_e_Å": 0.16, "angles_deg": {"Si85–O78–Si66": 146}}, {"state": "the arriving gas", "is": "a molecule of H₂O", "lengths_Å": {"O151–H152": 0.96}, "stiff_vibrations_per_cm": [1629, 3778, 3882], "bonded_neighbours_Å": {"O151": "H152 0.96, H153 0.96", "H152": "O151 0.96"}, "bader_charges_e": {"O151": -1.25, "H152": 0.62}, "homo_lumo_gap_eV": {"r²SCAN+rVV10": 7.19, "HSE06-D3(BJ)": 7.95}}, {"state": "the adsorbed complex", "is": "a minimum off the path, the lowest that was found with the gas whole, which may lie at another site", "energy_eV": -0.68, "lengths_Å": {"O151–H152": 0.99, "H152–O134": 1.7, "O151–H127": 1.75}, "stiff_vibrations_per_cm": [1596, 3302, 3481, 3505, 3629, 3844], "bonded_neighbours_Å": {"H127": "O120 0.98", "O134": "H141 0.98, Si86 1.62", "O151": "H153 0.96, H152 0.99", "H152": "O151 0.99"}, "bader_charges_e": {"H127": 0.7, "O134": -1.52, "O151": -1.32, "H152": 0.69, "sum over the atoms from the gas": 0.02}, "gap_eV": {"r²SCAN+rVV10": 6.31, "HSE06-D3(BJ)": 7.48}, "dipole_e_Å": 0.33}, {"state": "the path's start", "is": "a minimum", "energy_eV": -0.05, "lengths_Å": {"Si85–O151": 2.86, "O78–H152": 2.87, "O151–H152": 0.97, "Si85–O78": 1.64}}, {"state": "saddle 1", "is": "a saddle", "energy_eV": 0.53, "lengths_Å": {"Si85–O151": 1.82, "O78–H152": 2.15, "O151–H152": 0.98, "Si85–O78": 1.78}, "angles_deg": {"H152–O151–Si85": 118, "O78–Si85–O151": 79, "O151–H152–O78": 87, "Si85–O78–H152": 76}, "stiff_vibrations_per_cm": [1610, 2854, 3540, 3581, 3780, 3844], "bonded_neighbours_Å": {"O78": "Si66 1.61, Si85 1.78", "Si85": "O148 1.66, O120 1.67, O140 1.69, O78 1.78, O151 1.82", "O151": "H152 0.98, H153 1.02, Si85 1.82", "H152": "O151 0.98"}, "bader_charges_e": {"O78": -1.6, "Si85": 3.24, "O151": -1.45, "H152": 0.69}, "gap_eV": {"r²SCAN+rVV10": 5.86, "HSE06-D3(BJ)": 7.08}, "dipole_e_Å": -0.02}, {"state": "intermediate 1", "is": "a minimum", "energy_eV": 0.51, "lengths_Å": {"Si85–O151": 1.8, "O78–H152": 2.16, "O151–H152": 0.98, "Si85–O78": 1.79}}, {"state": "saddle 2", "is": "a saddle", "energy_eV": 0.75, "lengths_Å": {"Si85–O151": 1.72, "O78–H152": 1.7, "O151–H152": 0.99, "Si85–O78": 2.28}, "angles_deg": {"H152–O151–Si85": 106, "O78–Si85–O151": 70, "O151–H152–O78": 118, "Si85–O78–H152": 66}, "stiff_vibrations_per_cm": [1501, 1981, 3258, 3363, 3779, 3853], "bonded_neighbours_Å": {"O78": "Si66 1.60, Si85 2.28", "Si85": "O148 1.63, O120 1.64, O140 1.64, O151 1.72, O78 2.28", "O151": "H152 0.99, H153 1.07, Si85 1.72", "H152": "O151 0.99"}, "bader_charges_e": {"O78": -1.54, "Si85": 3.22, "O151": -1.48, "H152": 0.71}, "gap_eV": {"r²SCAN+rVV10": 6.03, "HSE06-D3(BJ)": 7.15}, "dipole_e_Å": 0.22}, {"state": "the path's end", "is": "a minimum", "energy_eV": -0.35, "lengths_Å": {"Si85–O151": 1.64, "O78–H152": 0.97, "O151–H152": 2.36, "Si85–O78": 3.1}, "stiff_vibrations_per_cm": [3464, 3485, 3749, 3854, 3857], "bonded_neighbours_Å": {"O78": "H152 0.97, Si66 1.63", "Si85": "O140 1.63, O148 1.63, O120 1.63, O151 1.64", "O151": "H153 0.98, Si85 1.64", "H152": "O78 0.97"}, "bader_charges_e": {"O78": -1.48, "Si85": 3.22, "O151": -1.51, "H152": 0.69}, "gap_eV": {"r²SCAN+rVV10": 6.23, "HSE06-D3(BJ)": 7.42}, "dipole_e_Å": 0.14}, {"state": "the surface after the step", "is": "a minimum", "lengths_Å": {"O78–H152": 0.97}, "stiff_vibrations_per_cm": [3692], "bonded_neighbours_Å": {"O78": "H152 0.97, Si66 1.64", "H152": "O78 0.97"}, "bader_charges_e": {"O78": -1.49, "H152": 0.69}, "gap_eV": {"r²SCAN+rVV10": 6.15, "HSE06-D3(BJ)": 7.28}, "band_edges_from_the_vacuum_eV": {"r²SCAN+rVV10": {"highest_filled": -7.82, "lowest_empty": -1.67}, "HSE06-D3(BJ)": {"highest_filled": -8.75, "lowest_empty": -1.48}}, "dipole_e_Å": 0.21}, {"state": "the leaving gas", "is": "a molecule of SiH₄O₄", "lengths_Å": {"Si85–O151": 1.63}, "stiff_vibrations_per_cm": [3853, 3856, 3863, 3864], "bonded_neighbours_Å": {"Si85": "O151 1.63, O140 1.63, O120 1.63, O148 1.63", "O151": "H153 0.96, Si85 1.63"}, "bader_charges_e": {"Si85": 3.23, "O151": -1.47}, "homo_lumo_gap_eV": {"r²SCAN+rVV10": 7.22, "HSE06-D3(BJ)": 7.94}}]}, "structures": {"about": "Positions in Å of the reacting groups and the atoms that hold them, with the vacuum along +z. The minima and saddles are r²SCAN+rVV10's. The slab is periodic in its plane, so two bonded atoms may be printed a cell apart.", "the path's start": "Si66 4.17 0.99 12.57; O78 3.71 0.08 13.85; Si85 3.38 0.05 15.45; O120 4.14 1.28 16.22; H127 4.68 1.01 16.97; O140 4.05 -1.28 16.14; H147 3.64 -2.05 15.67; O148 1.79 0.20 15.70; H150 1.15 -0.26 15.14; O151 2.65 -2.52 14.42; H152 3.10 -2.71 13.58; H153 2.35 -3.38 14.76", "saddle 1": "Si66 4.09 0.86 12.55; O78 3.51 -0.18 13.63; Si85 3.08 -0.51 15.33; O120 4.44 0.33 15.80; H127 4.48 0.35 16.76; O140 2.89 -1.23 16.85; H147 1.98 -1.27 17.15; O148 1.62 0.29 15.31; H150 1.04 0.11 14.54; O151 3.17 -2.21 14.67; H152 3.31 -2.32 13.71; H153 2.86 -3.07 15.10", "saddle 2": "Si66 4.08 0.78 12.56; O78 3.53 -0.32 13.58; Si85 2.83 -0.67 15.72; O120 4.26 0.07 16.04; H127 4.42 0.12 16.99; O140 2.46 -1.30 17.20; H147 1.54 -1.19 17.47; O148 1.54 0.24 15.35; H150 1.08 0.02 14.50; O151 3.09 -2.18 14.93; H152 3.40 -1.96 14.01; H153 2.75 -3.18 15.12", "the path's end": "Si66 4.17 0.95 12.40; O78 3.74 -0.20 13.48; Si85 2.83 -0.60 16.42; O120 4.12 0.41 16.51; H127 4.21 0.93 17.31; O140 2.31 -0.96 17.91; H147 1.37 -0.89 18.06; O148 1.61 0.15 15.62; H150 1.23 -0.24 14.81; O151 3.47 -1.90 15.66; H152 4.39 -0.86 13.75; H153 3.03 -2.78 15.65"}, "notes_on_the_results": {"doubts": ["The path's start lies 0.63 eV above the adsorbed complex. No path up to it was converged, so a higher saddle may lie there."]}, "run_times": ["search for the lowest product with the learned potential PET-MAD and D3(BJ), 2 runs (150 to 153 atoms): 655 to 759 s each on 16 vCPUs (AMD EPYC).", "relaxations with the learned potential PET-MAD and D3(BJ) (150 atoms): 854 s on 8 vCPUs (Intel Xeon).", "search for the step's paths with the learned potential PET-MAD and D3(BJ) (153 atoms): 8,055 s on 16 vCPUs (AMD EPYC).", "starts for a second search with the learned potential PET-MAD and D3(BJ) (153 atoms): 405 s on 8 vCPUs (Intel Xeon).", "searches for saddles and their ends with a learned potential, and not DFT (153 atoms): 111 s on one shared H100.", "single points on a second search's paths with the learned potential PET-MAD and D3(BJ) (153 atoms): 338 s on 4 vCPUs (AMD EPYC).", "first guesses at the step's saddles with the learned potential PET-MAD and D3(BJ) (153 atoms): 720 s on 16 vCPUs (AMD EPYC).", "relaxations with a learned potential, and not DFT (144 atoms): 30 s on one shared H100.", "checks of the proposed structures with the learned potential PET-MAD and D3(BJ) (153 atoms): 65 s on 8 vCPUs (AMD EPYC).", "single points of a molecule or a capped cluster in HSE06-D3(BJ), ωB97M-V, r²SCAN+rVV10, in a triple-zeta basis, in PySCF, 8 runs (3 to 15 atoms): 12 to 95 s each on 8 vCPUs (AMD EPYC, Intel Xeon).", "CCSD(T) of a molecule or a capped cluster in a triple-zeta basis, with MP2 in a quadruple-zeta one, in PySCF, 4 runs (3 to 12 atoms): 6 to 102 s each on 8 vCPUs (AMD EPYC, Intel Xeon).", "CCSD(T) of a molecule or a capped cluster in a triple-zeta basis, with MP2 in a quadruple-zeta one, in PySCF, 4 runs (15 atoms): 208 to 218 s each on 16 vCPUs (Intel Xeon)."]}